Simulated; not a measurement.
{"formula": "CrTiTaO6", "space_group": "P4_2nm", "property": "lattice thermal conductivity", "of": {"temperature_K": 300}, "method": {"name": "the phonons' Boltzmann equation with three-phonon, four-phonon and isotope scattering but none by spins, and wave-like tunnelling between branches, on forces from r²SCAN+U", "program": "The DFT code, phono3py 4.13 and FourPhonon 1.3, with our own scripts for the force constants", "known_error": "Our test against measurement left out runs that failed such a check."}, "notes": ["The crystal is taken as perfectly ordered, and any mixing of its elements on one kind of site, as in a solid solution, would usually lower the conductivity, and greatly if their masses differ widely.", "Wavevectors q are in the reciprocal axes of the conventional cell.", "The values leave out spin–orbit coupling.", "The remaining notes are on the crystal's structure and ground state.", "In our tests on oxides, the gap in r²SCAN with a U missed measured ones by 0.5 eV on average, and was about as often too wide as too narrow.", "r²SCAN+U can choose the wrong magnetic order, or give one to a crystal that really has none."], "caution": "Some of these results are doubtful; see the notes after them.", "values": {"conductivity_W_per_m_K": null}, "structure": {"cell": {"a": 4.631, "c": 9.005}, "sites": [["Cr", "2a", 0, 0, 0], ["Ti", "2a", 0, 0, 0.3313], ["Ta", "2a", 0, 0, 0.667], ["O", "4c", 0.1951, 0.1951, 0.4992], ["O", "4c", 0.1949, 0.1949, 0.1687], ["O", "4c", 0.1985, 0.1985, 0.8316]], "relaxed_in": "r²SCAN+U (U = 1 eV on Cr and 1.4 eV on Ti)", "starting_structure": "a calculated one from the Materials Project"}, "ground_state": {"method": "r²SCAN+U", "program": "dft", "energy_above_hull_meV_per_atom": 0, "magnetic_order": "antiferromagnetic"}, "notes_on_the_results": {"notes": ["The conductivity isn't settled, since the mesh of phonons is too coarse for it.", "The solution itself came to 6.70 W/(m K), as a mean over directions. That and the figures below may be far off, and count as no values. The force constants were fitted to the forces in 40 randomly displaced supercells, with Born charges found by perturbation theory with PBEsol+U, on the crystal as relaxed in that, with a U of 2.8 eV on Cr.", "By direction, the solution came to 6.14 W/(m K) in the plane of a and b, and 7.83 along c.", "The forces are those of the antiferromagnetic state that was calculated, at 0 K. Its spins then have less symmetry than the crystal, so the fit averages the force constants over their domains, and misses the harmonic forces by 1.0%. Heat that the spins carry is left out, and so is their scattering of phonons. That scattering would lower the lattice's part, above all where the spins are disordered. In our test at 300 K, MnF₂, MnO and MnTe, and NiO and Fe₂O₃ with a U, came out at 0.7 to 1.4 times their measured conductivities, but Cr₂O₃ at 3.4 times.", "The heat capacity is 2.84 MJ/(m³ K). In displacements as large as classical thermal motion's, the cubic forces are 14% of the harmonic ones. The strongest bonds set that figure, which says little of a loosely held atom. Over all the modes, most of which carry little heat, the phonons' widths are on average 3.2% of their frequencies. Four-phonon collisions make 14% of the scattering of those that carry the heat.", "Half of the heat is carried by phonons below 83 cm⁻¹, and nine tenths below 240, in a spectrum that reaches 841. Half is carried by free paths of over 37 nm, in modes that hold 0.38% of the heat capacity. Half is carried by phonons that are faster than 3.5 km/s, and half by those that live longer than 6.8 ps. These medians follow whichever modes still carry the heat, so more scattering can raise them.", "By frequency, in steps of 50 cm⁻¹ from zero, the shares of the heat are 31, 36, 15, 4, 4, 4 and 3%, with 3% above 350. By branch, counted from the lowest at each wavevector, the first 6 carry 24, 10, 13, 8, 26 and 2%, and the other 48 together 18%.", "These are the 8 modes with the largest shares of the heat on this mesh of 405 wavevectors, each with its number of equivalent wavevectors, its frequency, speed and lifetime, and their joint share: branch 1 at q = (1/9, 0, 0), ×4, 34 cm⁻¹, 4.0 km/s, 83 ps, 8.8%; branch 5 at q = (1/9, 0, 1/5), ×8, 83 cm⁻¹, 7.3 km/s, 14 ps, 8.3%; branch 5 at q = (0, 0, 1/5), ×2, 63 cm⁻¹, 8.3 km/s, 34 ps, 7.1%; branch 1 at q = (1/9, 0, 1/5), ×8, 43 cm⁻¹, 3.6 km/s, 32 ps, 4.5%; branch 1 at q = (1/9, 1/9, 0), ×4, 32 cm⁻¹, 2.7 km/s, 110 ps, 4.3%; branch 2 at q = (0, 0, 1/5), ×2, 31 cm⁻¹, 3.8 km/s, 80 ps, 3.5%; branch 1 at q = (0, 0, 1/5), ×2, 31 cm⁻¹, 3.8 km/s, 80 ps, 3.5%; branch 5 at q = (1/9, 1/9, 1/5), ×8, 104 cm⁻¹, 6.2 km/s, 5.8 ps, 2.2%. The modes nearest Γ also stand for the longer waves that the mesh misses, so their shares, and those of the lowest frequencies, depend on the mesh.", "It would be 17% higher without four-phonon scattering, the same with one isotope of each element, and 1% lower by relaxation times, which treat every collision as resisting the flow. Tunnelling between modes gives 10% of it, or 0.66 W/(m K), which is left out of the shares of the heat above. Our own correction for the longest sound waves, which phono3py's mesh samples poorly, gives 17% of the conductivity. In grains of 100 nm, whose walls scatter every phonon, it is 4.33 W/(m K), or 65% as much. That includes 0.66 W/(m K) of tunnelling, which was calculated again with the walls' scattering added to the modes' widths. Of the heat in those grains, tunnelling aside, half is carried below 100 cm⁻¹ and nine tenths below 296, and the lowest three branches carry 36%. With tunnelling, the conductivity within such a grain is 4.19 W/(m K) along a, 4.19 along b and 4.61 along c. Tunnelling isn't calculated again for the mean values without four-phonon scattering and with one isotope of each element, but is held at 0.66 W/(m K).", "By the fitted force constants, the lowest optical mode at Γ is 52 cm⁻¹, moving the atoms mostly perpendicular to c, with 77% of its kinetic energy on Ta and 22% on Ti; and the lowest mode of the waves that double the cell, at M, is 52 cm⁻¹, moving the atoms mostly perpendicular to c, with 77% of its kinetic energy on Ta and 21% on Ti. A mode can be low because its atoms are heavy, so these shares needn't show which atom is held most loosely.", "A separate calculation of its harmonic spectrum, by frozen waves, found no imaginary mode at its own wavevectors."]}, "run_times": {"this_property": ["Drawing of randomly displaced supercells: 3 s on 4 vCPUs (AMD EPYC).", "r²SCAN+U single point, 44 runs (spin-polarised): from 24 s (108 atoms, 4 k-points) to 96 s (180 atoms, 4 k-points) on 16 vCPUs (AMD EPYC), summing to 36 min.", "PBEsol+U single point (36 atoms, 24 k-points, spin-polarised): 29 s on 4 vCPUs (AMD EPYC).", "PBEsol+U single point (36 atoms, 108 k-points, spin-polarised): 29 s on 16 vCPUs (AMD EPYC).", "PBEsol+U relaxation (36 atoms, 24 k-points, spin-polarised, 5 steps): 18 s on 16 vCPUs (AMD EPYC).", "PBEsol+U single point with band energies, 3 runs (36 atoms, 108 k-points, spin-polarised): from 32 s (bands at 10 k-points) to 78 s (bands at 71 k-points) on 16 vCPUs (AMD EPYC), summing to 2.9 min.", "PBEsol+U DFPT permittivity and Born charges with their ground state (36 atoms, 54 k-points, further k-points of its own for the field's response, spin-polarised): 93 s on 16 vCPUs (AMD EPYC).", "phono3py and FourPhonon, phonon Boltzmann transport with three-phonon scattering and randomly sampled four-phonon processes, after a fit of force constants to given forces (18 atoms, 405 three-phonon q-points): 2.9 min on 16 vCPUs (AMD EPYC).", "Together these used 12 vCPU-hours."]}}